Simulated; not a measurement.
{"formula": "Am2TiVO6", "space_group": "C2/m", "property": "magnetic ground state among collinear orders", "method": {"name": "r²SCAN+U (U = 1.4 eV on Ti and 1 eV on V)", "program": "dft", "known_error": "On oxides and halides with a U in our tests, it told rightly whether a magnet has a net moment or is an antiferromagnet in 158 of 184, missed measured ordered moments by 0.3 μB on average, and gave an order to 10 of 11 that really have none."}, "notes": ["The moments are spins alone, and a site's is that within a sphere whose radius is about 0.4 of its atom's shortest bond.", "A label such as O1 counts that element's sites, in the structure's order.", "The values with spin–orbit coupling rest on a further run, with no atom moved and the spins started along c. All the others leave it out.", "Nearly all the compounds of Am from which the hull is built are copies of like elements' compounds, so a missing competing phase is likelier than usual.", "A partly filled 5f shell has several states in r²SCAN, and a calculation can end in one that is up to 0.1 eV per atom above the lowest, with another gap and another ranking of the magnetic orders. In our tests against measurement, r²SCAN bound trivalent americium too weakly, by about 0.8 eV for each Am atom, and tetravalent by 0.4. So it can make americium divalent where it really isn't.", "The moments on americium are the spins alone, without the orbital moment. In trivalent americium, the usual kind, the orbital moment cancels the spin, so americium may really have no moment.", "r²SCAN puts the filled 5f levels of americium too high and the empty ones too low, which can close a gap.", "With a U, an order of the d orbitals can distort a crystal far more than it really does."], "caution": "Some of these results are doubtful; see the notes after them.", "values": {"magnetic_order": "antiferromagnetic", "kind_of_order_is_decided_in_this_method": false, "net_moment_μB_per_formula_unit": 0.0, "site_moments_μB": {"Am": [5.77, -5.77], "V": [1.56, -1.56], "O1": [0.03, -0.03]}, "with_spin_orbit": {"sizes_of_spin_moments_μB": {"Am": 5.57, "V": 1.59}}, "without_it_on_the_same_k_points": {"sizes_of_spin_moments_μB": {"Am": 5.77, "V": 1.56}}, "list_of_orders": [{"order": "the ground state's order (spins opposed in 1/3 of the Am–V pairs at 3.36 Å, none at 3.45 Å, none of the Am–Am pairs at 5.48 Å, half at 5.51 Å and all at 5.60 Å)", "energy_meV_per_magnetic_atom": -0.1}, {"order": "parallel spins", "energy_meV_per_magnetic_atom": 0}, {"order": "spins opposed in 2/3 of the Am–V pairs at 3.36 Å, all at 3.45 Å, none of the Am–Am pairs at 5.48 Å, 3/4 at 5.51 Å and none at 5.60 Å", "energy_meV_per_magnetic_atom": 0.7}, {"order": "Am opposed to V (spins opposed in all of the Am–V pairs at 3.36 Å, all at 3.45 Å, none of the Am–Am pairs at 5.48 Å, none at 5.51 Å and none at 5.60 Å)", "energy_meV_per_magnetic_atom": 3.6}]}, "structure": {"cell": {"a": 9.512, "b": 5.516, "c": 5.585, "beta": 125.88}, "sites": [["Am", "4i", 0.2488, 0, 0.7626], ["Ti", "2a", 0, 0, 0], ["V", "2d", 0, 0.5, 0.5], ["O", "4i", 0.2482, 0, 0.3298], ["O", "8j", 0.0455, 0.2467, 0.7997]], "relaxed_in": "r²SCAN+U (U = 1.4 eV on Ti and 1 eV on V)", "starting_structure": "a guess, made by putting other elements into another crystal's structure, with its cell estimated from like compounds, by learned potentials and a fit to DFT's volumes"}, "ground_state": {"method": "r²SCAN+U", "program": "dft", "energy_above_hull_meV_per_atom": 0}, "notes_on_the_results": {"notes": ["By their coarse meshes of k-points, the list's energies can be several meV off.", "The crystal's relaxation began in space group I4/m with 10 atoms in the primitive cell, and didn't keep that symmetry.", "The magnetic order is undecided, since the lowest states are too close to rank with confidence. One of them has a net moment of 10.9 μB per formula unit, and the values are for another. Spins are opposed in all of the Am–V pairs at 3.34 Å and in none at 3.36 Å. The spins form (001) layers 1.2 to 2.1 Å apart, three up and three down. The pairs that O bridges at over 140° are Am–O–Am at 5.50 Å (158 to 171°), 2/5 opposed; and Am–O–Am at 5.59 Å (180°), all opposed.", "This is the lowest state found from 18 collinear starts. The list's distances and energies, per Am or V atom, are from rougher runs with fewer k-points, on the structure relaxed from parallel spins. With the two compared states relaxed and with the full k-points, this state lies 1.7 meV per Am or V atom below parallel spins. The list leaves out further states, from +3.3 up.", "The electrons with a U may settle in several states, and this is the lowest that a search found in this cell. The orbitals with a U have less symmetry than the starting structure, and the atoms were free to follow.", "The crystal comes out as a metal with its U, which suits insulators: a U favours moments, and an order of charges or orbitals that would open a gap can be missed.", "Spin–orbit coupling takes the ground state's density of states at the Fermi level from 0.61 to 0.90 per eV per atom. So large a change may come from a sharp peak, and is then unreliable."]}}